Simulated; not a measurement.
{"formula": "Y2OTe2", "space_group": "Ibam", "property": "orbital make-up of the electronic states", "method": {"name": "r²SCAN+rVV10, with Löwdin's projections of the states", "program": "our DFT code", "known_error": "In our tests on 61 crystals, our DFT code and VASP agreed within 0.05 eV on a centre and 1 point on a share nine times in ten, but another choice of orbitals often changes a share by 10 to 60% of itself, and typically moves a centre by 0.1 eV, or by 0.3 for an early metal's d and 0.7 for a metal's p."}, "notes": ["Our DFT code projects the states on free atoms' orbitals, made orthogonal by Löwdin's method, and our own script averages over energy, so counts and shares are approximate.", "A shell's centre is the mean energy of the middle 80% of its filled states, over all its element's atoms, and its marks are the means around their 10% and 90% points. Its count includes its share of the bonds, so a formally empty shell has one too.", "What a shell has below the lowest energy that is counted, as in the 2s bands of N, O and F, is left out, so its count can be short.", "Energies are from the valence-band top, and states are counted down to −12 eV, or −17 for Te 5s. A shell may have gaps between its marks, so its centre is a mean and needn't be a level. Weight in a distant band can pull a mark far out, and the centre too.", "The shares of the highest filled and the lowest empty state are means over any states that are degenerate with them. Those within 0.3 eV can differ, since a flatter band nearby can outweigh that state.", "The rest of the states lies in shells that aren't named, such as most elements' outer s, or in no orbital, as between the atoms. Most metals' empty p shells aren't projected on, so their neighbours' counts and shares take in part of that weight.", "The d shell of Y is wide enough to take in part of the neighbours' states, so its weight in the filled states can be too high.", "These states are calculated without spin–orbit coupling, which would split Te 5p, and could mix or swap the make-up of the band edges.", "The remaining notes are on the crystal's structure and ground state.", "With spin–orbit coupling a gap in r²SCAN+rVV10 is usually too narrow, so it needn't be nearer the real one than the gap without."], "caution": "The crystal's structure or ground state is in some doubt; see the notes after the results.", "structure": {"cell": {"a": 7.088, "b": 11.799, "c": 5.929}, "sites": [["Y", "8j", 0.1898, 0.0936, 0], ["O", "4a", 0, 0, 0.25], ["Te", "8j", 0.146, 0.354, 0]], "relaxed_in": "r²SCAN+rVV10", "starting_structure": "a calculated one from the Alexandria database"}, "values": {"filled_shells": {"Y 4d": {"electrons_per_atom": 1.6, "centre_eV": -3.69, "lower_mark_eV": -8.6, "upper_mark_eV": -1.1}, "O 2p": {"electrons_per_atom": 4.9, "centre_eV": -4.76, "lower_mark_eV": -5.4, "upper_mark_eV": -2.9}, "Te 5s": {"electrons_per_atom": 1.7, "centre_eV": -10.94, "lower_mark_eV": -11.5, "upper_mark_eV": -9.6}, "Te 5p": {"electrons_per_atom": 4.6, "centre_eV": -2.44, "lower_mark_eV": -4.3, "upper_mark_eV": -0.9}}, "shares_within_0.3_eV_of_the_valence_band_top_percent": {"Te 5p": 81, "Y 4d": 11, "O 2p": 5, "the rest": 3}, "shares_within_0.3_eV_of_the_conduction_band_bottom_percent": {"Y 4d": 93, "Te 5p": 3, "the rest": 4}, "shares_of_the_highest_filled_state_percent": {"Te 5p": 86, "Y 4d": 6, "O 2p": 6, "the rest": 2}, "shares_of_the_lowest_empty_state_percent": {"Y 4d": 95, "the rest": 4}}, "ground_state": {"method": "r²SCAN+rVV10", "program": "our DFT code", "energy_above_hull_meV_per_atom": 102, "magnetic_order": "none"}, "notes_on_the_results": {"notes": ["The remaining notes are on the crystal's structure and ground state.", "In r²SCAN+rVV10, a gap as narrow as this crystal's is often half the real one, or less."]}, "run_times": {"this_property": ["Our DFT code, r²SCAN+rVV10 single point with density of states (10 atoms, 6×6×6 k-mesh, 11×11×11 k-mesh for the density of states): 21 s on 16 vCPUs (AMD EPYC)."]}}